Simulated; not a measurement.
{"formula": "CoCr2Se4", "space_group": "C2/m", "property": "electric field gradients and quadrupole couplings", "method": {"name": "r²SCAN", "program": "dft", "known_error": "In our tests on 74 crystals, none a known magnet or with a U, 83 quadrupole couplings lay typically 10% from the measured ones, but small ones can be far off, and in four salts with nearly degenerate d orbitals Fe's Mössbauer splittings were mostly 1.6 to 3 times too large."}, "notes": ["The gradients are for atoms at rest. Vzz is the tensor's principal value of largest size. A coupling is the size of eQVzz/h, for the isotope's tabulated quadrupole moment Q (Stone, IAEA, INDC(NDS)-0833, 2021). A site's number counts its element's sites in the structure's order.", "The gradients are those of the magnetic state, whose order, uneven filling of the orbitals or slight distortion can give a site a gradient or an asymmetry that the structure's symmetry forbids. Where it makes a site's atoms differ, the largest is given. An NQR line leaves out the hyperfine field of that order, which would split it.", "The remaining notes are on the crystal's structure and ground state.", "A real form can lie above another if it is made at high pressure or temperature. DFT can also misrank two forms, as r²SCAN puts rutile above anatase, and hcp Co above bcc.", "r²SCAN's large moments can open a gap in a chalcogenide or pnictide of Fe, Co or Ni that is really a metal, as FeSe is, though a real gap may also be over twice as wide.", "r²SCAN can choose the wrong magnetic order, or give one to a crystal that really has none."], "caution": "Some of these results are doubtful; see the notes after them.", "structure": {"cell": {"a": 13.138, "b": 3.648, "c": 6.288, "beta": 118.11}, "sites": [["Co", "2a", 0, 0, 0], ["Cr", "4i", 0.2562, 0, 0.2748], ["Se", "4i", 0.1212, 0, 0.4527], ["Se", "4i", 0.3663, 0, 0.0283]], "relaxed_in": "r²SCAN", "starting_structure": "a calculated one from the Materials Project"}, "values": {"sites": {"Co": {"Vzz_1e21_V_per_m2": 6.51, "asymmetry": 0.78, "Vzz_axis": "at 61° to its shortest bond (to Se)", "isotope": "59Co", "quadrupole_coupling_size_MHz": 66.1, "highest_NQR_line_MHz": 13.2}, "Cr": {"Vzz_1e21_V_per_m2": -0.46, "asymmetry": 0.15, "isotope": "53Cr", "quadrupole_coupling_size_MHz": 1.65, "highest_NQR_line_MHz": 0.83}, "Se1": {"Vzz_1e21_V_per_m2": 5.51, "asymmetry": 0.12}, "Se2": {"Vzz_1e21_V_per_m2": 3.98, "asymmetry": 0.95}}}, "ground_state": {"method": "r²SCAN", "program": "dft", "energy_above_hull_meV_per_atom": 35, "magnetic_order": "antiferromagnetic"}, "notes_on_the_results": {"notes": ["By Löwdin's projections, Co's d orbitals hold 7.54 electrons, and dxy + dx²−y² − (dxz + dyz)/2 − dz² is +0.27, with z along the axis of Vzz. These counts move charge from anions to cations, so they compare only between sites with like neighbours, and to about 0.03 electron. A positive imbalance makes Vzz more positive, but uneven p orbitals, which aren't counted, often outweigh it.", "Where the asymmetry is near 1, Vzz's sign and axis say little.", "The remaining notes are on the crystal's structure and ground state.", "The crystal lies 35 meV per atom above another structure of this formula, one from our own calculations in space group Fd-3m."]}, "run_times": {"this_property": ["r²SCAN single point with electric field gradients (14 atoms, 180 k-points, spin-polarised): 46 s on 16 vCPUs (Intel Xeon).", "r²SCAN single point (14 atoms, 180 k-points, spin-polarised): 37 s on 16 vCPUs (Intel Xeon).", "Together these used 22 vCPU-minutes."]}}